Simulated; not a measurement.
{"formula": "PbCu2MnCl8", "space_group": "P-1", "property": "relaxed structure and formation energy", "method": {"name": "r²SCAN+U+rVV10 (U = 1.7 eV on Mn)", "program": "dft", "known_error": "On oxides and halides with a U in our tests, it missed measured formation enthalpies by 0.03 eV per atom and volumes by 2% on average. Its competing phases and elements may have used any of our builds. Put on one zero, their energies agreed within 0.13 meV per atom in nine of ten, but about one magnetic run in fifty ended in another state."}, "notes": ["A learned potential took the relaxation's first steps, and DFT finished it. No distortion of lower symmetry was looked for, except any that an order of spins or orbitals brings, so the crystal may be unstable against one.", "The values with spin–orbit coupling rest on a further run, with no atom moved and the spins started along c. All the others leave it out. In our tests on four compounds of Pb, formation energies lay 0.12 eV per atom below measured enthalpies on average without the coupling, and 0.03 below with it.", "The hull is built from a list of measured and predicted phases of these elements, in the same method. Most of those were relaxed by a learned potential and then loosely by DFT, which in a few left the potential's cell as it was.", "The energies of the metals with a U, and of O₂, F₂ and Cl₂, each have a shift that is fitted to measured formation enthalpies.", "The states at the Fermi level are averaged over about 0.1 eV.", "A label such as Cl1 counts that element's sites, in the structure's order.", "The formation energy is relative to fcc Pb, fcc Cu, Mn's fitted energy and Cl₂'s fitted energy.", "Our list of phases has no other structure of this formula, so none was compared.", "r²SCAN binds monovalent Cu in halides too weakly against divalent Cu and the metal, by 0.3 to 0.5 eV for each Cu atom in our tests against measurement. So it makes the real CuCl, CuBr and CuI unstable, and halides with less Cu too stable.", "r²SCAN+U+rVV10 can choose the wrong magnetic order, or give one to a crystal that really has none."], "caution": "Some of these results are doubtful; see the notes after them.", "structure": {"cell": {"a": 5.98, "b": 6.437, "c": 8.185, "alpha": 108.18, "beta": 92.01, "gamma": 104.8}, "sites": [["Pb", "1a", 0, 0, 0], ["Cu", "2i", 0.4545, 0.6646, 0.1853], ["Mn", "1b", 0, 0, 0.5], ["Cl", "2i", 0.1107, 0.7926, 0.6619], ["Cl", "2i", 0.0963, 0.7284, 0.2077], ["Cl", "2i", 0.3845, 0.2475, 0.5474], ["Cl", "2i", 0.4819, 0.2855, 0.0728]], "relaxed_in": "r²SCAN+U+rVV10 (U = 1.7 eV on Mn)", "before_relaxation": {"source": "a calculated one from the Alexandria database", "space_group": "P-1", "cell": {"a": 6.336, "b": 6.752, "c": 8.13, "alpha": 111.1, "beta": 90.76, "gamma": 98.79}, "sites": [["Pb", "1a", 0, 0, 0], ["Cu", "2i", 0.4737, 0.6694, 0.1893], ["Mn", "1b", 0, 0, 0.5], ["Cl", "2i", 0.1372, 0.8103, 0.6475], ["Cl", "2i", 0.1421, 0.7705, 0.2183], ["Cl", "2i", 0.3165, 0.2485, 0.5642], ["Cl", "2i", 0.4157, 0.2858, 0.0679]]}}, "values": {"formation_energy_eV_per_atom": -1.016, "energy_above_hull_meV_per_atom": 105, "band_gap_eV": 0.0, "states_at_fermi_level_per_eV_per_atom": 0.31, "unenhanced_sommerfeld_coefficient_mJ_per_K2_per_mol_of_atoms": 0.73, "density_g_per_cm3": 3.89, "volume_Å3_per_atom": 23.93, "magnetic_order": "ferrimagnetic", "kind_of_order_is_decided_in_this_method": true, "net_moment_μB_per_formula_unit": 3.0, "formation_energy_with_spin_orbit_eV_per_atom": -0.99, "band_gap_with_spin_orbit_eV": 0.0, "states_at_fermi_level_with_spin_orbit_per_eV_per_atom": 0.31, "dimensions_of_bonding": 3, "is_polar": false, "nearest_neighbours_Å": {"Cu–Cl": 2.2, "Mn–Cl": 2.34, "Pb–Cl": 2.86}, "neighbours": {"Pb": "6 Cl (2 at 2.86, 2 at 2.92 and 2 at 2.93 Å) [PbCl₆ octahedron, angles 74 to 106°]", "Cu": "4 Cl at 2.20 to 2.38 Å [CuCl₄, with angles of 90 to 144°]", "Mn": "6 Cl (2 at 2.34, 2 at 2.38 and 2 at 2.67 Å) [MnCl₆ octahedron, uneven bonds]", "Cl1": "1 Mn at 2.34 Å and 1 Pb at 2.86 Å (Mn–Cl–Pb 104°)", "Cl2": "1 Cu at 2.29 Å, 1 Mn at 2.67 Å and 1 Pb at 2.93 Å", "Cl3": "1 Cu at 2.20 Å and 1 Mn at 2.38 Å (Cu–Cl–Mn 111°)", "Cl4": "2 Cu at 2.26 and 2.38 Å (90° apart) and 1 Pb at 2.92 Å"}, "shortest_distances_of_other_pairs_Å": {"Cu–Cu": 3.27, "Cu–Mn": 3.78}, "lowest_mixture_of_other_formulas": [{"formula": "CuCl2", "space_group": "C2/m", "share_of_atoms": 0.5, "formation_energy_eV_per_atom": -0.73, "structure_is_from": "the Materials Project"}, {"formula": "MnCl2", "space_group": "R-3m", "share_of_atoms": 0.25, "formation_energy_eV_per_atom": -1.635, "structure_is_from": "the Materials Project"}, {"formula": "PbCl2", "space_group": "Pnma", "share_of_atoms": 0.25, "formation_energy_eV_per_atom": -1.389, "structure_is_from": "the Materials Project"}], "energy_above_that_mixture_meV_per_atom": 105}, "notes_on_the_results": {"notes": ["The crystal's relaxation moved far from the starting structure.", "Through its 6 Cl, Pb shares edges with 2 Mn, and corners with 6 Cu. Through its 4 Cl, Cu shares an edge with 1 Cu, and corners with 3 Pb and 2 Mn. Through its 6 Cl, Mn shares edges with 2 Pb, and corners with 4 Cu.", "Occupations of the d shells' natural orbitals, out of 1 for each spin, with U = 1.7 eV on Mn: Mn, majority 1.00 × 3, 0.99, 0.76 and minority 0.19, 0.11, 0.05, 0.04 × 2.", "The electrons with a U may settle in several states, and this is the lowest that a search found in this cell.", "The crystal comes out as a metal with its U, which suits insulators: a U favours moments, and an order of charges or orbitals that would open a gap can be missed."]}, "run_times": {"relaxation_and_ground_state": ["The learned potential PET-OMat, first guess at the structure, which DFT may not use (12 atoms): 8 s on 4 vCPUs (AMD EPYC).", "r²SCAN+U+rVV10 single point, 38 runs (spin-polarised): from 6 s (12 atoms, 36 k-points) to 2.6 min (24 atoms, 192 k-points) on 16 vCPUs, summing to 21 min.", "r²SCAN+U+rVV10 single point, 2 runs (12 atoms, 24 k-points, spin-polarised, light settings): 18 to 19 s each on 4 vCPUs (Intel Xeon).", "r²SCAN+U+rVV10 search for the lowest filling of the orbitals, 2 runs (12 atoms, 12 k-points, spin-polarised, light settings): 36 to 61 s each on 4 vCPUs (Intel Xeon).", "r²SCAN+U+rVV10 relaxation, 7 runs (spin-polarised): from 30 s (12 atoms, 144 k-points, 2 steps) to 1.7 min (12 atoms, 144 k-points, 8 steps) on 16 vCPUs, summing to 7.0 min.", "r²SCAN+U+rVV10 single point with band energies, 3 runs (12 atoms, 384 k-points, spin-polarised): from 48 s to 63 s (both of those: bands at 45 k-points) on 16 vCPUs, summing to 2.7 min.", "r²SCAN+U+rVV10 single point with density of states (12 atoms, 75 k-points, 600-point k-mesh for the density of states, spin-polarised): 51 s on 16 vCPUs (AMD EPYC).", "r²SCAN+U+rVV10+SOC single point with density of states (12 atoms, 75 k-points, 600-point k-mesh for the density of states): 4.7 min on 16 vCPUs (AMD EPYC).", "Together these used 9.9 vCPU-hours."]}}